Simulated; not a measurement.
{"formula": "KAsTeO6", "space_group": "P312", "property": "spin–orbit splittings at the band edges", "method": {"name": "r²SCAN with spin–orbit coupling", "program": "dft", "known_error": "In our tests on 11 semiconductors with no atom heavier than tellurium, r²SCAN's split-off energies were typically 5% under the measured ones (in Carrier and Wei, arXiv:cond-mat/0403409), while its gaps are usually too narrow, and its spin splittings have had only one test against measurement (Sakano et al., arXiv:1205.3005)."}, "notes": ["The bands, and so the gap, were made self-consistent with spin–orbit coupling, with no atom moved.", "Coordinates of k are in the reciprocal axes of the conventional cell.", "The remaining notes are on the crystal's structure and ground state.", "The gap in r²SCAN is typically 20 to 30% too narrow, by our tests."], "values": {"r²SCAN_gap_without_the_coupling_eV": 3.77, "r²SCAN_gap_with_the_coupling_eV": 3.78, "valence_top_at": "near k = (0.67, −0.33, 0.25)", "conduction_bottom_at": "Γ", "valence_spin_splitting_meV": 2, "conduction_spin_splitting_meV": 0, "conduction_spin_splitting_coefficient_α_eV_Å": "under 0.05"}, "structure": {"cell": {"a": 5.017, "c": 6.048}, "sites": [["K", "1a", 0, 0, 0], ["As", "1d", "1/3", "2/3", 0.5], ["Te", "1f", "2/3", "1/3", 0.5], ["O", "6l", 0.0132, 0.3881, 0.6758]], "relaxed_in": "r²SCAN", "starting_structure": "a calculated one from the Alexandria database"}, "ground_state": {"method": "r²SCAN", "program": "dft", "energy_above_hull_meV_per_atom": 0, "magnetic_order": "none"}, "notes_on_the_results": {"notes": ["Without the coupling, neither edge is a threefold level that lies clear of the other bands, so no split-off energy is given.", "Spins at the valence edge: the band's two branches lie 2.1 meV apart. The edge is a valley away from the k-points at which time reversal makes them meet, so it has no linear coefficient.", "Spins at the conduction edge: the band's two branches lie within 1 meV of each other. Near Γ they have no splitting that is linear in k, or one with a coefficient under 0.05 eV Å."]}, "run_times": {"this_property": ["r²SCAN+SOC single point with band energies (9 atoms, 81 k-points, with a search for the band edges over many further k-points): 14 s on 16 vCPUs (AMD EPYC)."]}}